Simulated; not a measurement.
{"formula": "Ga8As7P", "space_group": "F-43m", "property": "surface energy and band edges", "of": {"face": "(1 1 1)", "terminations": ["half a plane of Ga, with 4 As at 0.82 Å beneath it as cut", "half a plane of Ga, with As3P at 2.42 Å beneath it as cut"]}, "method": {"name": "r²SCAN on a slab", "program": "dft"}, "notes": ["The cut leaves half of one plane on each side, and a face that ends in a whole plane can have very different values.", "The cut breaks 14.5 Ga–As (2.44 to 2.46 Å) bonds per nm², for the two new faces together.", "The slab's two sides differ, so its energy and stress are their means, and any pair of numbers is in the order of the terminations.", "The slab is bare and stoichiometric. A learned potential (PET-OMat) chose its cut.", "The remaining notes are on the crystal's structure and ground state.", "The gap in r²SCAN is typically 20 to 30% too narrow, by our tests."], "caution": "Some of these results are doubtful; see the notes after them.", "values": {"mean_surface_energy_J_per_m2": null, "ionisation_energy_eV": null, "electron_affinity_eV": null}, "structure": {"cell": {"a": 11.278}, "sites": [["Ga", "16e", 0.1251, 0.1251, 0.1251], ["Ga", "16e", 0.6227, 0.6227, 0.6227], ["As", "4a", 0, 0, 0], ["As", "24g", -0.0001, 0.25, 0.25], ["P", "4b", 0.5, 0.5, 0.5]], "relaxed_in": "r²SCAN", "starting_structure": "an ordered model of a disordered alloy, made by putting other elements into a structure from the Materials Project or the Crystallography Open Database and relaxing it with the learned potential PET-OMat", "slab": {"atoms": 48, "thickness_A": 19.5, "surface_cell": {"a": 7.97, "b": 7.97, "gamma": 120.0}}}, "ground_state": {"method": "r²SCAN", "program": "dft", "energy_above_hull_meV_per_atom": 3, "magnetic_order": "none"}, "notes_on_the_results": {"notes": ["As cut, the slab has an electric field inside, from a polar cut or from charge that passes between its sides, and it wasn't relaxed. Another termination of this face needn't have one. Such a field tilts a slab's levels, and makes its energy depend on its thickness. So its figures are unreliable, and none is given as a value."], "on_the_method": {"known_error": "None applies, since it gives no value."}}, "run_times": {"this_property": ["The learned potential PET-OMat, first guess at the structure, which DFT may not use (16 atoms): 8 s on 4 vCPUs (AMD EPYC).", "The learned potential PET-OMat, screening and relaxations of candidate slabs, 4 runs (at most 128 atoms): from 94 s (1 face) to 2.9 min (7 faces) on 16 vCPUs (AMD EPYC), summing to 7.9 min.", "r²SCAN single point, 17 runs: from 13 s (32 atoms, 9 k-points, cell with vacuum) to 6.0 min (96 atoms, 28 k-points, cell with vacuum) on 16 vCPUs (AMD EPYC), summing to 26 min.", "r²SCAN single point, 7 runs: from 23 s (16 atoms, 36 k-points) to 2.9 min (16 atoms, 490 k-points) on 4 vCPUs (AMD EPYC), summing to 6.7 min.", "r²SCAN relaxation in a fixed cell, 4 runs (cell with vacuum): from 24 s (32 atoms, 9 k-points, 4 steps) to 1.7 min (80 atoms, 6 k-points, 5 steps) on 16 vCPUs (AMD EPYC), summing to 3.4 min.", "r²SCAN single point with band energies, 2 runs (cell with vacuum): 71 s (48 atoms, 9 k-points, bands at 16 k-points) and 2.9 min (80 atoms, 6 k-points, bands at 14 k-points) on 16 vCPUs (AMD EPYC).", "r²SCAN single point with band energies, 2 runs (16 atoms, bands at 1 k-point): 10 s (3×3×3 k-mesh) and 13 s (4×4×4 k-mesh) on 4 vCPUs (AMD EPYC).", "HSE06 single point (16 atoms, 4×4×4 k-mesh): 37 s on 16 vCPUs (AMD EPYC).", "HSE06 single point, 2 runs (4 k-points, cell with vacuum): 9.0 min (32 atoms) and 33 min (48 atoms) on 16 vCPUs (AMD EPYC).", "Together these used 23 vCPU-hours.", "These runs were for 6 cuts of its faces together."]}}